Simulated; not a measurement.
{"formula": "KAg2SnF8", "space_group": "P2/m", "property": "refractive index and optical absorption", "method": {"name": "r²SCAN by independent particles, moved to HSE06's gap, without excitons, local fields, phonons or spin–orbit coupling", "program": "dft", "known_error": "We have no test on magnets, and in our tests on 54 other crystals with direct gaps over 1.2 eV, it missed the refractive index measured below the gap by 3% on average."}, "notes": ["The onsets share the error of HSE06's gap. We have no test on such magnets, and in our tests on 44 magnetic insulators of 3d metals HSE06 missed the measured gap by 0.7 eV on average.", "The remaining notes are on the crystal's structure and ground state.", "r²SCAN can choose the wrong magnetic order, or give one to a crystal that really has none."], "caution": "Some of these results are doubtful; see the notes after them.", "structure": {"cell": {"a": 4.713, "b": 7.443, "c": 5.321, "beta": 96.01}, "sites": [["K", "1a", 0, 0, 0], ["Ag", "2l", 0.5, 0.2415, 0.5], ["Sn", "1b", 0, 0.5, 0], ["F", "2m", 0.4946, 0, 0.2658], ["F", "2n", 0.3607, 0.5, 0.2376], ["F", "4o", 0.1295, 0.3083, 0.7849]], "relaxed_in": "r²SCAN", "starting_structure": "a calculated one from the Alexandria database"}, "values": {"refractive_index_at_long_wavelengths": 1.88, "electronic_permittivity": 3.53, "refractive_index_at_589_nm": 1.31, "refractive_index_at_589_nm_by_polarisation": {"along b": 1.09, "at 33° from a": 1.4, "at 39° from c": 1.61}, "birefringence_at_long_wavelengths": 0.846, "birefringence_at_589_nm": 0.52, "abbe_number": null, "onset_of_direct_absorption_at_1_per_μm_eV": 1.39, "onset_above_band_gap_eV": 0.01, "onset_of_direct_absorption_at_10_per_μm_eV": 1.39, "direct_absorption_at_589_nm_per_μm": 9.3, "efficiency_of_an_ideal_solar_cell_0.5_μm_thick_by_direct_absorption_percent": 23.3}, "ground_state": {"method": "r²SCAN", "program": "dft", "energy_above_hull_meV_per_atom": 54, "magnetic_order": "antiferromagnetic"}, "notes_on_the_results": {"notes": ["Every transition is moved up by 0.75 eV, which makes the least direct gap 1.39 eV, as in HSE06. That is also its band gap, to within 0.02 eV.", "The transition across r²SCAN's least direct gap is weak: its Kane energy 2|p|²/m is 0.10 eV, as a mean over polarisations. No transition at that point up to 3.0 eV higher has a mean Kane energy of 1 eV. But absorption is strong just above that gap, so the transition across the least direct gap doesn't describe the edge.", "Some polarisation reaches 1 per μm at 1.39 eV, and at 1.67 eV all of them do, a spread of 0.28 eV. The first polarisation lies along b and the last at 20° from a, 90° apart.", "Up to 8 eV, the mean ε₂, smoothed by 0.1 eV, has peaks of 8.0 at 1.4 eV, 0.57 at 2.1 eV, 2.6 at 3.5 eV and 0.84 at 4.8 eV.", "Light of 589 nm lies above the direct gap, so the index there is the real part of a complex one, which we haven't tested and which can change fast with the wavelength. The mean index rises by 0.2699 from 656 to 486 nm, for an Abbe number of 1.0, which doesn't count, since the crystal absorbs at or near those wavelengths.", "Sunlight (AM1.5G) offers 33.7 mA/cm² above the band gap of 1.38 eV, of which a film 500 nm thick on a mirror, with no reflection at its front, absorbs 23.5. With only the radiative loss of a perfect absorber with that gap, a film's efficiency would be 23.3%. That is as uncertain as the absorption near the edge.", "The shift exceeds the gap that it corrects, so the strength of the absorption near the edge is uncertain. Where that absorption is strong, the index is uncertain too, even at long wavelengths. In a magnet one shift for all transitions is crude, and those within an ion's own shell, which colour many such crystals, are missing.", "The remaining notes are on the crystal's structure and ground state.", "Where a spin is spread over several atoms, as here, the gap in r²SCAN was typically about half of HSE06's in our tests."]}, "run_times": {"this_property": ["HSE06 single point with band energies (24 atoms, 24 k-points, bands at 5 k-points, spin-polarised): 77 s on 16 vCPUs (Intel Xeon).", "r²SCAN single point with independent-particle optics (24 atoms, 120 k-points, 194 bands, k·p interpolation between the k-points, spin-polarised): 2.2 min on 16 vCPUs (Intel Xeon).", "r²SCAN single point with independent-particle optics (24 atoms, 120 k-points, 1 k-point for the optics, 32 empty bands, spin-polarised): 47 s on 16 vCPUs (Intel Xeon).", "Together these used 68 vCPU-minutes."]}}